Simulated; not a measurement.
{"formula": "Ba2NiRh", "space_group": "R3m", "property": "magnetic ground state among collinear orders", "method": {"name": "r²SCAN+rVV10", "program": "dft", "known_error": "On metals of V to Ni other than oxides and halides in our tests, it told rightly whether a magnet has a net moment or is an antiferromagnet in 82 of 96, made strong magnets' net moments 14% too large on average, and gave moments to 13 of 22 that have no magnetic order. Its competing phases and elements may have used any of our builds. Put on one zero, their energies agreed within 0.13 meV per atom in nine of ten, but about one magnetic run in fifty ended in another state."}, "notes": ["The moments are spins alone, and a site's is that within a sphere whose radius is about 0.4 of its atom's shortest bond.", "A label such as Ba1 counts that element's sites, in the structure's order.", "The polarisation is averaged over about 0.1 eV."], "caution": "Some of these results are doubtful; see the notes after them.", "structure": {"cell": {"a": 4.261, "c": 25.181}, "sites": [["Ba", "3a", 0, 0, 0], ["Ba", "3a", 0, 0, 0.1621], ["Ni", "3a", 0, 0, 0.4142], ["Rh", "3a", 0, 0, 0.7478]], "relaxed_in": "r²SCAN+rVV10", "starting_structure": "a calculated one from the Open Quantum Materials Database"}, "values": {"magnetic_order": "ferromagnetic", "kind_of_order_is_decided_in_this_method": false, "net_moment_μB_per_formula_unit": 0.65, "magnetisation_T": 0.058, "site_moments_μB": {"Ba1": 0.03, "Ba2": 0.03, "Ni": 0.08, "Rh": 0.04}, "spin_polarisation_at_fermi_level_percent": 44, "list_of_orders": [{"order": "parallel spins", "energy_meV_per_magnetic_atom": 0}, {"order": "no moments", "energy_meV_per_magnetic_atom": 25}]}, "ground_state": {"method": "r²SCAN+rVV10", "program": "dft", "energy_above_hull_meV_per_atom": 0}, "notes_on_the_results": {"notes": ["By their coarse meshes of k-points, the list's energies can be several meV off.", "In a separate calculation of its elastic constants at 0 K, a strain lowered the structure's energy, so it came out mechanically unstable. These values are for it undistorted.", "The magnetic order is undecided, since a rougher run with opposed spins, which are slight within the atomic spheres, ended near or below parallel spins and wasn't followed up. The values are for the lowest of the other states. DFT often gives a metal weak moments that the real one lacks, so this one's may not be real.", "No state is clearly lower than this one, of those found from five collinear starts. The list's distances and energies, per Ni or Rh atom, are from rougher runs with fewer k-points, on the structure relaxed from parallel spins. With the two compared states relaxed and with the full k-points, the best other state lies 21 meV per Ni or Rh atom higher. Most of the moment lies outside the spheres of the atoms that count as magnetic, so these energies aren't couplings between those atoms' spins. One rougher run, whose opposed spins are slight within the atomic spheres, ended 2.1 meV per Ni or Rh atom above parallel spins, and isn't counted among the other states. So parallel spins may lead by less or not at all."]}}